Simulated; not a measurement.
{"material": "amorphous As₁₆Sn₁₃Se₇₁", "family": "infrared chalcogenide glasses", "design": {"base": "Se", "second": "Sn", "second_percent": 13, "third": "As", "third_percent": 16, "fourth": null, "fourth_percent": 0}, "nominal_atomic_percent": {"As": 16.0, "Se": 71.0, "Sn": 13.0}, "method": "A learned potential (a NEP) cooled 6 melts of about 100 atoms (starting temperature 1200 K) at 0.7 K/ps, under 0.3 GPa, and another, PET-MAD, annealed them. r²SCAN+rVV10 then relaxed each glass's atoms and volume at 0 K. The melts were cooled under a load, which was chosen to bring six trial glasses near their measured densities. So fast a quench leaves more disorder than a real glass has, and the composition may really crystallise or unmix. VASP then calculated the cells in r²SCAN+rVV10 at one k-point, without spin. A learned potential proposes how the ions follow a strain or a field, and directions in which it slides are pinned. That can leave one cell's modulus a fifth too high. The moduli are Voigt's averages, an upper bound. Neighbours are counted within 0.4 Å of the sum of their covalent radii but not across four-membered rings, and their means are over the atoms. The mean bond length averages each kind of bond's median. The formation energy is from the elements' crystals and molecules, with no correction. The electrons' responses are plain r²SCAN's. The spectrum is of independent electrons on a finer mesh, with the empty bands raised by HSE06's shift. Tauc's line is fitted where α is 100,000 to 400,000 per cm. The index is at 1550 nm, from that spectrum alone. The index leaves out the defects' absorption, below the Tauc gap or under 0.25 eV in r²SCAN. A nearly gapless cell's index can be a fifth from the others'.", "check_against_measurements": {"summary": "Against measurements on chalcogenide films and glasses, this method's mean error, and its root-mean-square error in a change, were: density 3% low and 4% (32 cases, and 1 with no value); Young's modulus 14% low and 20% (32 cases); index 7% high and 11% (18 cases); dielectric constant κ 4% high and 24% (8 cases, and 2 with no value); Tauc gap 22% low and 29% (27 cases). Over amorphous materials of all sorts, they were 1% high and 2% for 50 bond lengths, and 1% high and 13% for 53 coordination numbers. Between like materials the Tauc gap did no better than predicting no change. There were too few cases to judge dielectric constant κ. No formation energy or thermal conductivity was compared.", "properties": {"density": {"bar": "met", "least_change_taken_as_resolved": "10%"}, "Young's modulus": {"bar": "missed, with an error in a change of 20%, against a bar of 13% and 44% for predicting no change", "least_change_taken_as_resolved": "22%"}, "refractive index": {"bar": "missed, with an error in a change of 11%, against a bar of 3.5% and 22% for predicting no change", "least_change_taken_as_resolved": "13%"}, "mean bond length": {"bar": "missed, with an error in a change of 2.7% among films, against a bar of 2% and 22% for predicting no change", "least_change_taken_as_resolved": "4%"}, "mean coordination number": {"bar": "missed, with an error in a change of 13% (15% among films), against a bar of 10% and 69% for predicting no change", "least_change_taken_as_resolved": "17%"}}, "failed": {"Tauc gap, between like materials": "an error in a change of 29%, against a bar of 9% and 24% for predicting no change"}}, "remarks": ["Tauc's line is fitted to the cells' mean r²SCAN spectrum of independent electrons, raised by that much, where α is 100,000 to 400,000 cm⁻¹."], "density_g_per_cm3": {"mean": 4.591, "standard_error": 0.028, "cells": 6}, "youngs_modulus_gpa": {"mean": 16.567, "standard_error": 0.987, "cells": 6}, "refractive_index": {"mean": 2.829, "standard_error": 0.033, "cells": 4}, "static_dielectric_constant": {"mean": 11.389, "standard_error": 0.261, "cells": 2}, "tauc_gap_ev": {"mean": 1.327, "standard_error": 0.077, "cells": 4}, "mean_coordination": {"mean": 2.507, "standard_error": 0.022, "cells": 6}, "mean_bond_length_angstrom": {"mean": 2.485, "standard_error": 0.005, "cells": 6}, "formation_energy_ev_per_atom": {"mean": -0.112, "standard_error": 0.003, "cells": 6}, "neighbours": {"As": {"As": {"number": 0.042, "median_distance_angstrom": 2.517}, "Se": {"number": 2.938, "median_distance_angstrom": 2.429}}, "Se": {"As": {"number": 0.662, "median_distance_angstrom": 2.429}, "Se": {"number": 0.62, "median_distance_angstrom": 2.355}, "Sn": {"number": 0.786, "median_distance_angstrom": 2.583}}, "Sn": {"Se": {"number": 4.295, "median_distance_angstrom": 2.583}}}, "spectrum": {"note": "Near and below the gap it includes the defect states that so fast a quench leaves.", "photon_energy_ev": [0.3, 0.8, 1.3, 1.8, 2.3, 2.8, 3.3, 3.8, 4.3], "epsilon_2": [0.0, 0.79, 0.427, 1.675, 4.291, 6.386, 7.701, 8.163, 8.67]}, "notes_on_the_results": {"remarks": ["Cell 3 gave no response to a field. The electrons didn't reach self-consistency.", "Cell 4 gave no response to a field. Its gap in r²SCAN is under 0.25 eV, which is too narrow for a finite field.", "HSE06's highest filled and lowest empty levels at Γ, which may be a defect's, lie 1.37, 1.58, 1.21, 0.16 eV apart in the cells. It puts the six levels on each side of the gap 0.48 eV further apart, on average, than r²SCAN does.", "The cells' own indices are 2.825, 2.737, 2.890, 2.862, and those cells' mean density is 4.582 g/cm³."]}, "run_times": ["melt and quench on a learned NEP in LAMMPS, and an anneal on PET-MAD-S 1.6, 6 runs (100 atoms): 1,232 to 1,311 s each on 4 vCPUs (AMD EPYC).", "r²SCAN+rVV10 relaxation in VASP, 6 runs (100 atoms): 583 to 1,482 s each on 16 vCPUs (AMD EPYC, Intel Xeon).", "r²SCAN response to a field in VASP, 2 runs (100 atoms): 975 to 1,640 s each on 16 vCPUs (AMD EPYC, Intel Xeon).", "r²SCAN+rVV10 force constants in VASP, 2 runs (100 atoms): 502 to 562 s each on 16 vCPUs (AMD EPYC, Intel Xeon).", "r²SCAN+rVV10 elastic constants in VASP, 6 runs (100 atoms): 795 to 1,240 s each on 16 vCPUs (AMD EPYC, Intel Xeon).", "HSE06 levels in VASP, 4 runs (100 atoms): 183 to 252 s each on 16 vCPUs (AMD EPYC, Intel Xeon).", "r²SCAN optical spectrum in VASP, 4 runs (100 atoms): 497 to 853 s each on 16 vCPUs (AMD EPYC, Intel Xeon).", "r²SCAN response to a field in VASP, with no result, 2 runs: 105 to 7,792 s each on 16 vCPUs (AMD EPYC)."]}